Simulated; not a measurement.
{"formula": "BaSrIn2Cl6", "space_group": "R3", "property": "band gap", "method": {"name": "HSE06, without phonons or spin–orbit coupling, but for the values that name the coupling", "program": "dft", "known_error": "In our tests on 31 oxides and halides of Zn, Cd, Ga, In, Ge, Sn or Sb, HSE06's gap was nearly always narrower than the measured one, by 0.55 eV on average."}, "notes": ["HSE06's band edges were sought on its k-mesh, at points where the ground state's bands lie at or near their edges, and where its own levels pointed to a narrower gap. So a place that symmetry doesn't fix is usually taken from those bands, and is only rough.", "Coordinates of k are in the reciprocal axes of the conventional cell."], "caution": "The crystal's structure or ground state is in some doubt; see the notes after the results.", "structure": {"cell": {"a": 8.124, "c": 16.287}, "sites": [["Ba", "3a", 0, 0, 0], ["Sr", "3a", 0, 0, 0.4866], ["In", "3a", 0, 0, 0.2378], ["In", "3a", 0, 0, 0.7415], ["Cl", "9b", 0.0855, 0.7074, 0.5326], ["Cl", "9b", 0.0866, 0.4053, 0.0268]], "relaxed_in": "r²SCAN+rVV10", "starting_structure": "a calculated one from the Alexandria database"}, "values": {"band_gap_eV": 3.99, "gap_type": "indirect", "valence_top_at": "near k = (0, 0, 1.33)", "conduction_bottom_at": "zone-boundary point k = (0, 0.5, 1)", "least_direct_gap_eV": 4.15, "least_direct_gap_at": "zone-boundary point k = (0, 0, 1.5)", "band_gap_with_spin_orbit_eV": 3.95}, "ground_state": {"method": "r²SCAN+rVV10", "program": "dft", "energy_above_hull_meV_per_atom": 102, "band_gap_eV": 3.5, "magnetic_order": "none"}, "notes_on_the_results": {"notes": ["The gap with spin–orbit coupling is HSE06's, less the 0.04 eV that the coupling takes from the gap in r²SCAN on this structure.", "The remaining notes are on the crystal's structure and ground state.", "The crystal's relaxation moved far from the starting structure."]}, "run_times": {"this_property": ["HSE06 single point with band energies (10 atoms, 3×3×3 k-mesh, bands at 5 k-points): 30 s on 16 vCPUs (Intel Xeon).", "r²SCAN single point, 2 runs (10 atoms): 13 s (50 k-points) and 36 s (162 k-points) on 4 vCPUs (Intel Xeon).", "r²SCAN single point with band energies, 2 runs (10 atoms, 50 k-points): 27 s (bands at 25 k-points) and 37 s (bands at 47 k-points) on 4 vCPUs (Intel Xeon).", "r²SCAN+SOC single point with band energies (10 atoms, 50 k-points, with a search for the band edges over many further k-points): 47 s on 16 vCPUs (Intel Xeon).", "Together these used 28 vCPU-minutes.", "Of these, the runs added for a study of the band edges with spin–orbit coupling (methods run: r²SCAN, r²SCAN+SOC) used 20 vCPU-minutes.", "A calculation may also rest on runs that weren't added for it."]}}